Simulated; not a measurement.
{"formula": "Sr3MgSb2O9", "space_group": "P-3m1", "property": "effective masses", "method": {"name": "r²SCAN without spin–orbit coupling or phonons, as the bare bands' conductivity masses, averaged over each edge's carriers at 300 K", "program": "The DFT code and BoltzTraP2 26.3.1", "known_error": "In our tests against HSE06 with spin–orbit coupling, r²SCAN's mean masses were 8% off for the electrons of 12 semiconductors and 13% off for the holes of nine, which were mostly too light."}, "notes": ["A carrier's mass is the harmonic mean over directions.", "The distance to the next band is the least at one k-point, among the states within 0.1 eV of the edge.", "The remaining notes are on the crystal's structure and ground state.", "The gap in r²SCAN is typically 20 to 30% too narrow, by our tests."], "values": {"electron_mass_mₑ": 0.31, "electron_masses_by_direction_mₑ": {"in the ab plane": 0.28, "along c": 0.37}, "electron_density_of_states_mass_mₑ": 0.3, "effective_density_of_conduction_states_at_300_K_per_cm3": 4.2e+18, "conduction_bottom_at": "Γ", "distance_to_the_next_conduction_band_eV": 3.84, "hole_mass_mₑ": 1.9, "hole_masses_by_direction_mₑ": {"in the ab plane": 1.8, "along c": 2.1}, "hole_density_of_states_mass_mₑ": 2.9, "effective_density_of_valence_states_at_300_K_per_cm3": 1.3e+20, "valence_top_at": "A", "distance_to_the_next_valence_band_eV": 0.0}, "structure": {"cell": {"a": 5.638, "c": 6.935}, "sites": [["Sr", "1a", 0, 0, 0], ["Sr", "2d", "1/3", "2/3", 0.3481], ["Mg", "1b", 0, 0, 0.5], ["Sb", "2d", "1/3", "2/3", 0.8264], ["O", "3e", 0.5, 0, 0], ["O", "6i", 0.1687, 0.8313, 0.674]], "relaxed_in": "r²SCAN", "starting_structure": "a calculated one from the Alexandria database"}, "ground_state": {"method": "r²SCAN", "program": "dft", "energy_above_hull_meV_per_atom": 0, "magnetic_order": "none"}, "run_times": {"this_property": ["r²SCAN single point with band energies, 2 runs (15 atoms, 4×4×4 k-mesh): 10 s (bands at 38 k-points) and 15 s (bands at 63 k-points) on 4 vCPUs (AMD EPYC).", "r²SCAN single point with band energies, 4 runs (15 atoms, 4×4×4 k-mesh): from 9 s (bands at 254 k-points) to 11 s (bands at 320 k-points) on 16 vCPUs (AMD EPYC), summing to 40 s.", "BoltzTraP2, band interpolation and Boltzmann transport (15 atoms, 7 bands, 548 irreducible k-points): 18 s on 4 vCPUs (AMD EPYC).", "Together these used 14 vCPU-minutes."]}}